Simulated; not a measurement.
{"material": "amorphous Si₅₉Al₄₁ oxynitride with 22% N", "family": "silicate, aluminate and oxynitride glasses", "design": {"Al": 41, "Mg": 0, "Sr": 0, "La": 0, "Y": 0, "Sc": 0, "Ta": 0, "Ti": 0, "nitrogen": 22}, "nominal_atomic_percent": {"Si": 22.54, "Al": 15.67, "O": 48.2, "N": 13.59}, "method": "A learned potential (a NEP fitted to r²SCAN) cooled 16 melts of about 399 atoms from 3856 K at 7 K/ps in LAMMPS. Anions were kept from pairing in the melts, and any percentage of N in the name is of the anions. The densities and neighbours are the potential's, at 300 K, over the 16 that stayed amorphous. The mean coordination counts the anions around a cation, which lie within 2.4 Å of Al and 2.1 Å of Si, or 0.1 Å more for nitrogen. The neighbours are counted in the same way. The rest are means over small cells, which the potential quenched faster. r²SCAN in the DFT code relaxed the atoms without spin, in a cell whose volume the potential had set, and HSE06 was run on the result. A gap lies between a cell's highest filled and lowest empty levels at Γ, so tail and defect states count. The formation energy is from the elements' crystals and O₂ and N₂ molecules, with no correction. The quench is many orders of magnitude faster than any real melt's, and the glass has no hydrogen or pores, so a deposited film may be denser or lighter. This composition may crystallise, unmix or lose nitrogen when it is really melted.", "check_against_measurements": {"summary": "This method's density was compared with 56 measurements on bulk silicate, aluminate and oxynitride glasses, of which 23 were new after the potential's last refit. It was 4% low on average and 11% low at worst, in the only glass with Ta, and a change between two glasses was off by 3.7% (root mean square). Only one glass had Ti, and every one with nitrogen also had Mg, Sr, Sc, Y or La. The number density is the same quantity over the known mean mass, so it has the same errors. No deposited film was compared, and nor was any gap, formation energy or coordination number.", "properties": {"density": {"bar": "met", "least_change_taken_as_resolved": "8%"}, "number density": {"bar": "met", "least_change_taken_as_resolved": "8%"}}}, "density_g_per_cm3": {"mean": 2.655, "standard_error": 0.011}, "atoms_per_nm3": {"mean": 79.265, "standard_error": 0.332}, "mean_coordination": {"mean": 4.094, "standard_error": 0.006}, "formation_energy_ev_per_atom": {"mean": -2.51, "standard_error": 0.01}, "r2scan_gap_ev": {"mean": 3.755, "standard_error": 0.077}, "hse06_gap_ev": {"mean": 4.707, "standard_error": 0.072}, "each_glass_density_g_per_cm3": [2.63, 2.674, 2.605, 2.611, 2.726, 2.656, 2.695, 2.592, 2.691, 2.625, 2.639, 2.73, 2.703, 2.653, 2.598, 2.657], "neighbours": {"Al": {"O": {"number": 3.314, "distance_angstrom": 1.821}, "N": {"number": 0.91, "distance_angstrom": 1.889}}, "Si": {"O": {"number": 2.751, "distance_angstrom": 1.642}, "N": {"number": 1.253, "distance_angstrom": 1.726}}}, "small_cells": {"asked": 6, "relaxed": 6, "with_hse06": 6, "whose_relaxation_ended_early": 0, "with_crystalline_order": 0}, "run_times": ["a learned potential's quench at 7 K/ps in LAMMPS, 4 melts to a run, 4 runs (398 to 403 atoms): 2,963 to 3,279 s each on 4 vCPUs (Intel Xeon).", "a learned potential's quench of 6 small cells in LAMMPS (81 atoms): 175 s on 4 vCPUs (Intel Xeon).", "r²SCAN relaxation, 6 runs (79 to 81 atoms): 22 to 72 s each on 16 vCPUs (AMD EPYC, Intel Xeon).", "r²SCAN single point, 6 runs (79 to 81 atoms): 5 to 12 s each on 16 vCPUs (AMD EPYC, Intel Xeon).", "HSE06 single point, 6 runs (79 to 81 atoms): 13 to 32 s each on 16 vCPUs (Intel Xeon)."]}